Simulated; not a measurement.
{"material": "Mo(110) on BaO(001) (rock salt structure)", "family": "metal films on oxides and halides", "design": {"metal": "Mo(110)", "substrate": "BaO(001)"}, "interface": "Mo(110) on BaO(001) (rock salt structure)", "metal_structure": "bcc", "model": "A clean film on a clean face, at 0 K. It is strained to a common cell with at least six of its atoms to a layer, and never to a smaller one or a multiple of that, even where the two lattices match, so it usually meets the face at many different sites. The work of adhesion is the work to part them, or twice the metal's surface energy if that is less. The contact angle follows from it by the Young–Dupré equation.", "method": "r²SCAN+rVV10 with PAW at 450 eV, in the DFT code. The learned potential PET-MAD searched for the face's reconstruction and the film's placing, and DFT relaxed the lowest that it found, with the ceramic's lower half held and the film's outer layers rigid. There is no dipole correction. Each material's crystal and surface energy, and an insulator's band edges, were calculated once beforehand, and aren't among this design's timed runs.", "check_against_measurements": {"summary": "The work of adhesion was compared with published wetting, mostly read at second hand (Harding 1970, Ogino 1973, Li 1992, Gladkikh 2015, and others). Nearly all is of liquid drops, whose works were divided by 0.78, the median ratio of the liquids' measured tensions to the calculated surface energies. On 46 pairs, changes were 0.73 J/m² off, against 0.84 for predicting none, but changes of substrate alone were no better than predicting none, and Fe, Co and Ni on silica came out about 1 J/m² too low. So the least change is supported only for a change of metal. A single contact angle, fitted to all pairs, does better, at 0.60. Pairs that reacted in the laboratory were left out, though some are allowed here, such as Ti on MgO. The angle was not scored, and the height and the barrier are unchecked. Three pairs that were found later, on Y₂O₃ and BaTiO₃, were missed by 0.4 to 0.6 J/m², and leave those figures nearly as they are. Only 16 of the listed crystals were compared, so the rest are unchecked, as are films of Sb, Bi and compounds.", "properties": {"work of adhesion": {"bar": "missed, with an error in a change of 0.73 J/m² where at most 0.45 was allowed, and 73% of signs right where 80% were needed", "least_change_taken_as_resolved": "0.8 J/m²"}}, "failed": {"a work of adhesion's change between two substrates": "an error in a change of 0.68 J/m², against a bar of 0.45 and 0.60 for predicting no change"}}, "warnings": ["A barrier below about 1 eV may be no barrier at all, since r²SCAN's Fermi level stops near its own conduction edge, which lies up to 0.8 eV below HSE06's."], "work_of_adhesion_J_per_m2": 1.23, "work_to_part_J_per_m2": 1.23, "work_to_part_before_sides_relax_J_per_m2": 2.7, "work_to_part_by_PET_MAD_J_per_m2": 0.93, "given_back_as_sides_relax_J_per_m2": {"film": 0.63, "ceramic": 0.84}, "contact_angle_degrees": 130, "metal_surface_energy_J_per_m2": 3.37, "ceramic_surface_energy_mean_of_both_faces_J_per_m2": 0.56, "first_layer_above_highest_ceramic_atom_angstrom": 2.43, "first_layer_to_nearest_ceramic_atom": {"Mo–Ba": {"least_angstrom": 3.35, "mean_angstrom": 3.57, "film_atoms": 9, "film_atoms_near_the_least": 6, "near_means_within_angstrom": 0.35}, "Mo–O": {"least_angstrom": 1.91, "mean_angstrom": 3.37, "film_atoms": 9, "film_atoms_near_the_least": 2, "near_means_within_angstrom": 0.35}}, "in_the_top_angstrom_of_a_cell_of_the_bare_face": "1 Ba and 1 O", "area_angstrom2": 60.9, "film_principal_strains": [0.0134, -0.0445], "angle_as_laid_between_film_shortest_in_plane_bond_and_face_shortest_repeat_degrees": 0.0, "k_mesh": [3, 3, 1], "electron_barrier_with_HSE06_edges_eV": 0.59, "ceramic_HSE06_gap_on_its_mesh_eV": 3.27, "barrier_range_over_the_middle_atoms_eV": 1.11, "barrier_definition": "The bulk's HSE06 conduction edge, lined up on the electrostatic potential at the slab's middle atoms, less the slab's r²SCAN+rVV10 Fermi level. The range is the span of those atoms' line-ups. That span is between single sites of a thin, relaxed slab, and isn't the mean's error. In 173 test designs the innermost atoms alone moved the mean by at most about 0.25 eV.", "bulk_HSE06_and_r2SCAN_edges_seconds_on_16_CPUs": 16, "structure_relaxed_by_PET_MAD": {"cell_angstrom": [[7.803, 0.0, 0.0], [0.0, 7.803, 0.0], [0.0, 0.0, 26.654]], "elements": ["Ba", "Ba", "Ba", "Ba", "O", "O", "O", "O", "Ba", "Ba", "Ba", "Ba", "O", "O", "O", "O", "Ba", "Ba", "Ba", "Ba", "O", "O", "O", "O", "Mo", "Mo", "Mo", "Mo", "Mo", "Mo", "Mo", "Mo", "Mo", "Mo", "Mo", "Mo", "Mo", "Mo", "Mo", "Mo", "Mo", "Mo", "Mo", "Mo", "Mo", "Mo", "Mo", "Mo", "Mo", "Mo", "Mo", "Mo", "Mo", "Mo", "Mo", "Mo", "Mo", "Mo", "Mo", "Mo"], "positions_angstrom": [[1.949, 1.947, 5.5], [1.949, 5.848, 5.5], [5.851, 1.947, 5.5], [5.851, 5.848, 5.5], [7.777, 3.886, 5.596], [7.777, 7.787, 5.596], [3.875, 3.886, 5.596], [3.875, 7.787, 5.596], [0.0, 0.0, 8.231], [0.0, 3.902, 8.231], [3.902, 0.0, 8.231], [3.902, 3.902, 8.231], [1.951, 1.951, 8.231], [1.951, 5.852, 8.231], [5.852, 1.951, 8.231], [5.852, 5.852, 8.231], [1.801, 1.972, 11.179], [1.748, 5.845, 11.293], [6.11, 1.934, 11.158], [5.976, 5.833, 11.258], [-0.027, 4.033, 10.816], [0.054, -0.084, 10.822], [4.003, 3.613, 11.878], [3.955, 0.447, 11.899], [9.227, 7.736, 14.55], [6.553, 6.829, 14.53], [11.836, 5.943, 14.538], [9.318, 10.279, 14.506], [6.517, 9.432, 14.516], [11.78, 8.443, 13.762], [9.307, 5.067, 14.555], [6.647, 11.976, 14.528], [11.808, 11.235, 13.737], [10.552, 6.876, 16.661], [7.917, 5.957, 16.687], [5.294, 5.032, 16.652], [10.558, 9.46, 16.613], [7.922, 8.563, 16.675], [5.316, 7.686, 16.665], [10.522, 12.026, 16.667], [7.908, 11.152, 16.674], [5.28, 10.253, 16.606], [9.222, 7.684, 18.931], [6.621, 6.817, 18.931], [11.823, 5.95, 18.931], [9.222, 10.285, 18.931], [6.621, 9.418, 18.931], [11.823, 8.551, 18.931], [9.222, 5.083, 18.931], [6.621, 12.019, 18.931], [11.823, 11.152, 18.931], [10.523, 6.817, 21.154], [7.922, 5.95, 21.154], [5.32, 5.083, 21.154], [10.523, 9.418, 21.154], [7.922, 8.551, 21.154], [5.32, 7.684, 21.154], [10.523, 12.019, 21.154], [7.922, 11.152, 21.154], [5.32, 10.285, 21.154]]}, "structure_relaxed_by_DFT": {"cell_angstrom": [[7.803, 0.0, 0.0], [0.0, 7.803, 0.0], [0.0, 0.0, 26.654]], "elements": ["Ba", "Ba", "Ba", "Ba", "O", "O", "O", "O", "Ba", "Ba", "Ba", "Ba", "O", "O", "O", "O", "Ba", "Ba", "Ba", "Ba", "O", "O", "O", "O", "Mo", "Mo", "Mo", "Mo", "Mo", "Mo", "Mo", "Mo", "Mo", "Mo", "Mo", "Mo", "Mo", "Mo", "Mo", "Mo", "Mo", "Mo", "Mo", "Mo", "Mo", "Mo", "Mo", "Mo", "Mo", "Mo", "Mo", "Mo", "Mo", "Mo", "Mo", "Mo", "Mo", "Mo", "Mo", "Mo"], "positions_angstrom": [[1.949, 1.947, 5.5], [1.949, 5.848, 5.5], [5.851, 1.947, 5.5], [5.851, 5.848, 5.5], [7.777, 3.886, 5.596], [7.777, 7.787, 5.596], [3.875, 3.886, 5.596], [3.875, 7.787, 5.596], [0.0, 0.0, 8.231], [0.0, 3.902, 8.231], [3.902, 0.0, 8.231], [3.902, 3.902, 8.231], [1.951, 1.951, 8.231], [1.951, 5.852, 8.231], [5.852, 1.951, 8.231], [5.852, 5.852, 8.231], [1.796, 1.983, 11.172], [1.792, 5.854, 11.213], [6.101, 1.953, 11.154], [6.0, 5.869, 11.211], [-0.026, 4.059, 10.775], [0.072, -0.103, 10.777], [3.993, 3.606, 11.86], [3.939, 0.442, 11.888], [9.173, 7.688, 14.47], [6.581, 6.812, 14.47], [11.798, 5.93, 14.504], [9.219, 10.279, 14.461], [6.559, 9.396, 14.459], [11.8, 8.443, 13.787], [9.216, 5.057, 14.48], [6.618, 11.985, 14.459], [11.77, 11.226, 13.758], [10.516, 6.832, 16.614], [7.895, 5.938, 16.637], [5.278, 5.043, 16.611], [10.538, 9.434, 16.568], [7.899, 8.537, 16.626], [5.298, 7.673, 16.625], [10.495, 12.005, 16.627], [7.89, 11.14, 16.624], [5.252, 10.246, 16.565], [9.198, 7.672, 18.874], [6.597, 6.805, 18.874], [11.799, 5.938, 18.874], [9.198, 10.273, 18.874], [6.597, 9.406, 18.874], [11.799, 8.539, 18.874], [9.198, 5.071, 18.874], [6.597, 12.007, 18.874], [11.799, 11.14, 18.874], [10.498, 6.805, 21.097], [7.897, 5.938, 21.097], [5.296, 5.071, 21.097], [10.498, 9.406, 21.097], [7.897, 8.539, 21.097], [5.296, 7.672, 21.097], [10.498, 12.007, 21.097], [7.897, 11.14, 21.097], [5.296, 10.273, 21.097]]}, "notes_on_the_results": {"warnings": ["The ceramic's top, from which the height is taken, is at its highest O, and 0.93 Å above the bare face's. Of the atoms in its outer 1 Å, 2 of 4 O have risen by 1.00 to 1.03 Å and 4 of 4 Ba have risen by 0.20 to 0.26 Å. The rest have kept their heights within 0.1 Å.", "The ceramic itself would cleave for less than the work of adhesion, at 1.12 J/m²."]}, "run_times": ["search of a film's placings with PET-MAD (60 atoms): 54 s on 16 vCPUs (AMD EPYC).", "r²SCAN+rVV10 relaxation of a slab, 5 runs (24 to 60 atoms): 14 to 262 s each on 16 vCPUs (AMD EPYC, Intel Xeon).", "r²SCAN+rVV10 levels of a slab (60 atoms): 22 s on 16 vCPUs (AMD EPYC)."]}